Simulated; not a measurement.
{"material": "amorphous Al₇₃Si₂₂Ba₅ oxide", "nominal_atomic_percent": {"Al": 28.24, "Ba": 1.93, "O": 61.32, "Si": 8.51}, "how_its_cells_were_made": "The learned potential PET-MAD-S 1.6 cooled 6 melts of about 100 atoms (starting temperature 3700 to 4100 K) at 81 to 89 K/ps, with its pressure corrected to DFT's, to 45% of their starting temperature, and then to 300 K in a few ps. VASP, in r²SCAN+rVV10 without spin, then relaxed each glass's atoms and volume at 0 K. Springs kept the hot anions from pairing. So fast a quench leaves more disorder than a real glass has, and the composition may really crystallise or unmix.", "cell": "Number 1 of 6. One cell's values scatter about the glass's.", "atoms_in_the_cell": {"Al": 28, "Ba": 2, "O": 60, "Si": 8}, "structure": {"method": "A learned potential's quench, last relaxed in r²SCAN+rVV10 by our DFT code.", "cubic_cell_side_angstrom": 10.802, "positions_angstrom": {"Al": [[3.29, 2.73, 9.82], [2.94, 7.06, 6.62], [9.77, 0.85, 0.03], [2.63, 7.73, 3.33], [2.26, 1.08, 7.5], [9.36, 0.56, 2.57], [7.62, 9.34, 0.76], [4.92, 8.04, 4.64], [6.69, 2.24, 3.81], [4.44, 9.41, 1.33], [4.82, 9.82, 7.26], [3.7, 8.15, 9.29], [7.66, 1.07, 7.99], [3.38, 6.31, 0.51], [6.98, 6.68, 6.73], [7.15, 5.53, 4.35], [6.65, 3.07, 9.41], [3.71, 10.49, 4.09], [10.17, 0.16, 8.28], [0.76, 8.82, 7.42], [4.52, 5.14, 8.35], [0.62, 2.72, 2.31], [1.87, 2.5, 4.94], [1.97, 10.45, 9.88], [4.67, 5.28, 2.76], [6.16, 10.35, 9.55], [6.88, 3.99, 6.47], [4.58, 1.61, 5.84]], "Ba": [[10.78, 5.43, 4.72], [7.95, 9.96, 5.26]], "O": [[2.96, 10.5, 0.6], [4.31, 0.25, 2.49], [0.08, 9.05, 5.68], [4.64, 9.66, 9.12], [5.98, 5.4, 7.41], [2.15, 9.64, 3.89], [10.35, 4.74, 10.11], [0.29, 0.05, 10.06], [6.54, 1.25, 9.49], [4.71, 3.55, 9.11], [4.14, 2.12, 0.55], [6.42, 7.28, 5.11], [9.07, 1.21, 9.29], [6.49, 10.43, 7.6], [7.99, 5.44, 6.02], [1.97, 3.71, 10.24], [1.68, 6.19, 0.17], [3.21, 1.3, 4.7], [8.81, 10.55, 1.06], [4.43, 4.69, 1.06], [3.45, 5.36, 6.87], [3.32, 7.3, 4.93], [0.63, 4.31, 1.68], [3.3, 6.36, 2.39], [1.8, 2.48, 6.67], [2.09, 1.81, 2.1], [6.37, 5.87, 2.63], [4.16, 8.06, 7.4], [2.61, 1.22, 9.23], [8.97, 6.87, 9.48], [8.62, 6.1, 3.46], [9.98, 9.07, 8.35], [8.01, 1.22, 3.34], [7.71, 9.19, 9.77], [7.75, 8.0, 7.45], [10.21, 1.72, 1.51], [7.73, 8.0, 1.79], [6.6, 3.19, 0.38], [8.38, 5.59, 0.84], [4.8, 3.31, 6.19], [7.79, 4.47, 9.31], [5.97, 9.94, 0.6], [3.97, 6.33, 9.48], [1.31, 7.21, 7.02], [9.0, 0.5, 6.98], [2.08, 8.92, 9.01], [0.41, 2.7, 4.03], [5.41, 3.06, 2.75], [4.34, 8.64, 3.01], [3.9, 0.55, 7.07], [7.11, 2.71, 7.59], [0.98, 10.68, 7.51], [4.76, 9.64, 5.35], [3.87, 8.05, 0.36], [10.28, 10.15, 3.42], [7.11, 3.72, 4.68], [0.84, 7.68, 3.47], [4.93, 5.26, 4.52], [2.63, 4.1, 4.65], [5.97, 1.17, 4.97]], "Si": [[8.63, 8.25, 8.76], [8.85, 5.35, 10.1], [3.91, 4.5, 5.53], [0.55, 9.18, 4.16], [5.26, 3.26, 1.16], [3.29, 1.03, 1.5], [7.84, 6.44, 2.07], [0.95, 4.76, 0.15]]}}, "density": {"method": "The volume that VASP's r²SCAN+rVV10 gave after the learned potential's quench.", "known_error": "It was 4% from the measured density (root mean square) in 45 oxide glasses and dense films.", "g_per_cm3": 2.92}, "thermal_conductivity": {"method": "Calculated by the harmonic theory of Allen and Feldman, in r²SCAN+rVV10 without spin, by our plane-wave PAW DFT code. That relaxed the cell's atoms again at its volume, to 0.003 eV/Å, and found its force constants by perturbation theory, at 500 eV and Γ. They were interpolated to 4×4×4 wavevectors, with the long-ranged forces of the Born charges. A mode's diffusivity sums its couplings to the others by the heat flux, and we gave that sum's delta function a Gaussian's standard deviation of 1.5 meV, which is four spacings of the lower half of the modes. The modes have Bose–Einstein statistics, and the structure is frozen at every temperature. Anharmonicity, the long free paths of sound waves, any electrons' heat and a film's interfaces are left out.", "known_error": "It usually reads low, and it failed its check on films. For about 55 bulk oxide glasses at room temperature, it gave a median 0.8 of the measured value, and 0.65 to 1.1 for eight in ten. About a quarter of those were measured as diffusivities, which we multiplied by our own heat capacities. For 19 oxide and nitride films the median was 0.8 too, but that range was 0.5 to 1.6, and it predicted the changes between one laboratory's films no better than assuming none. In–Zn and In–Ga–Zn oxides read 0.45 to 0.75, and no oxide of Hf or Zr could be checked. Other temperatures are nearly unchecked, and the cold values can be much lower still, as Si₃N₄'s was at 100 K.", "at_300_k_w_per_m_k": 1.06, "along_x_y_and_z_at_300_k_w_per_m_k": [0.911, 1.09, 1.16], "by_temperature_w_per_m_k": {"100 K": 0.441, "150 K": 0.67, "200 K": 0.84, "250 K": 0.964, "300 K": 1.06, "400 K": 1.17, "500 K": 1.24, "600 K": 1.28}}, "dielectric_response": {"method": "Perturbation theory in r²SCAN+rVV10 by our DFT code, on a shifted 2×2×2 mesh, with the ions' part from the harmonic modes at Γ. One soft mode can dominate that part in a cell.", "known_error": "These weren't themselves checked against measurements. In 356 oxide cells both constants were a median 2% above those of a method in VASP, whose static constant erred by about 25% against measured oxides. That one was 1.6 to 1.8 times too high for five of nine films with much La or Zr, and only 0.4 to 0.6 of the four highest measured constants, those of Nb₂O₅, SrTa₂O₆, LaLuO₃ and a bismuth borate.", "electronic_dielectric_constant": 2.55, "static_dielectric_constant": 8.01, "mean_born_charges_e": {"Al": 2.67, "Ba": 2.61, "O": -1.75, "Si": 3.16}}, "run_times": ["r²SCAN+rVV10 relaxation, perturbation theory with a field and Allen–Feldman sums in our DFT code (98 atoms): 338 s on 16 vCPUs (AMD EPYC)."]}